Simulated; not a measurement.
{"formula": "Cs3SrMn2Br9", "space_group": "P-3m1", "property": "magnetocrystalline anisotropy and orbital moments", "method": {"name": "r²SCAN with spin–orbit coupling, in the projected form, by second variation", "program": "dft", "known_error": "On insulators with first-row d³ or high-spin d⁵ ions in our tests, it missed the measured anisotropy by up to 0.35 meV per magnetic atom. On eight of those in the DFT code, second variation missed by up to 0.13 meV, which was half of that crystal's measured value, and gave the wrong sign for one with a tiny anisotropy. r²SCAN has no unique form for spins that can tilt. On 60 random magnets with small cells, in the DFT code but with older PAW data and coarser k-meshes, the spin–orbit part in its multicollinear form, which we trust less, differed from the projected form's by a median of 21%, and had the other sign for 6. In the projected form, second variation came within 10% of self-consistent runs for 56 of the 58 of those that had both."}, "notes": ["In the calculated order, spins are opposed in all of the Mn–Mn pairs at 5.42 Å and in none at 7.82 Å. The real crystal's pattern can be another.", "Spin–orbit coupling is added to the collinear state by second variation. In r²SCAN the spin moments within atomic spheres are Mn ±4.48 μB. This calculation leaves out the U, so its moments and gap differ from the ground state's. Without spin–orbit coupling, and on a rough k-mesh, the gap is about 3.7 eV.", "The anisotropy is for 0 K, and includes the dipolar energy. We haven't tested the orbital moments against measurements.", "The remaining notes are on the crystal's structure and ground state.", "In our tests on five chlorides and bromides, the gap in r²SCAN with a U was up to 1.5 eV too narrow.", "r²SCAN+U+rVV10 can choose the wrong magnetic order, or give one to a crystal that really has none."], "caution": "Some of these results are doubtful; see the notes after them.", "values": {"anisotropy_constant_MJ_per_m3": -0.0023, "anisotropy_energy_meV_per_magnetic_atom": -0.0037, "easy_plane_at_right_angles_to": "c", "direction_is_clear_of_the_known_error": false, "orbital_moments_μB": {"spins along c": {"Mn": 0.013}, "spins along a": {"Mn": 0.013}}}, "structure": {"cell": {"a": 7.819, "c": 9.635}, "sites": [["Cs", "1a", 0, 0, 0], ["Cs", "2d", "1/3", "2/3", 0.3267], ["Sr", "1b", 0, 0, 0.5], ["Mn", "2d", "1/3", "2/3", 0.8448], ["Br", "3e", 0.5, 0, 0], ["Br", "6i", 0.1751, 0.8249, 0.6812]], "relaxed_in": "r²SCAN+U+rVV10 (U = 1.7 eV on Mn)", "starting_structure": "a calculated one from the Alexandria database"}, "ground_state": {"method": "r²SCAN+U+rVV10", "program": "dft", "energy_above_hull_meV_per_atom": 29, "magnetic_order": "antiferromagnetic"}, "notes_on_the_results": {"notes": ["The spins come out lying in the plane at right angles to c. Along c they cost 0.0037 meV per magnetic atom more, so K = −0.0023 MJ/m³. K is less than semilocal functionals usually miss by in an insulator, so which direction is easier isn't settled.", "In meV per magnetic atom, the energy along a less that along c is made of +0.0037 from spin–orbit coupling in second variation and −0.0074 from the dipolar fields between the atoms (without a sample's shape). Half the change in each element's spin–orbit energy is Cs +0.0000, Sr +0.0000, Mn +0.0025, Br +0.0012. That splits what two elements cause together equally between them, and would add up to the first part if second order were exact.", "Orbital moments are means over a site's atoms, projected on orthogonalised (Löwdin) atomic orbitals, in second variation, and positive where parallel to the atom's spin.", "The dipolar part is summed over the spin density of the run without spin–orbit coupling. It leaves out each atom's field on itself, taking an atom to be all the points that lie nearest to it. With touching spheres as the atoms, it would be −0.0072 meV per magnetic atom, in place of −0.0074.", "In its projected form, r²SCAN sees the spin density only along the direction that is being tested, so a tilt of the spins away from that direction has no exchange field.", "The finest k-mesh has 144 points, with a smearing of 0.05 eV. The directions are compared by their free energies at that smearing. The PAW data and the cutoff, of 528 eV, are the defaults of the DFT code."]}, "run_times": {"this_property": ["r²SCAN single point (15 atoms, 18 k-points, spin-polarised): 22 s on 4 vCPUs (Intel Xeon).", "NumPy and SciPy, dipolar sum over the spin density: 17 s on 4 vCPUs (Intel Xeon).", "r²SCAN single point with force-theorem magnetic anisotropy, continued from the converged state, 2 runs (15 atoms, 18 k-points, spin-polarised): 51 s and 1.9 min (144-point k-mesh for the non-self-consistent bands) on 4 vCPUs (Intel Xeon).", "Together these used 13 vCPU-minutes."]}}